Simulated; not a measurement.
{"formula": "Cu3P11", "space_group": "Cm", "property": "elastic stiffness", "method": {"name": "r²SCAN, from the stresses under strains of about 1% with the atoms relaxed, at 0 K", "program": "dft", "known_error": "In our tests of r²SCAN on semiconductors and insulators without moments, the bulk modulus was typically 6% from the measured one (167 crystals), and the shear modulus 4%, mostly too high (57)."}, "notes": ["The constants are the independent ones, in Voigt's notation, with x along a and y in the plane of a and b.", "The first three moduli are a polycrystal's, as Hill's means of Reuss's and Voigt's bounds, and they give the sound speeds and the Debye temperature. The hydrostatic bulk modulus is a single crystal's, in the limit of zero pressure. The minimum conductivity is Cahill's estimate of what vibrations alone would carry in the same solid fully disordered, at high temperature, and isn't the crystal's.", "An elastically stable crystal can still have unstable vibrations."], "structure": {"cell": {"a": 12.616, "b": 7.239, "c": 6.336, "beta": 119.44}, "sites": [["Cu", "2a", 0, 0, 0], ["Cu", "2a", 0.2878, 0, 0.5656], ["Cu", "2a", 0.5789, 0, 0.3892], ["P", "2a", 0.0808, 0, 0.4247], ["P", "2a", 0.4724, 0, 0.9547], ["P", "2a", 0.7988, 0, 0.6075], ["P", "4b", 0.018, 0.2535, 0.5199], ["P", "4b", 0.0679, 0.2624, 0.9092], ["P", "4b", 0.2573, 0.3433, 0.0419], ["P", "4b", 0.3245, 0.2651, 0.4191]], "relaxed_in": "r²SCAN", "starting_structure": "a calculated one from the Open Quantum Materials Database"}, "values": {"bulk_modulus_GPa": 73.1, "shear_modulus_GPa": 54.6, "young_modulus_GPa": 131, "poisson_ratio": 0.2, "elastically_stable": true, "elastic_constants_GPa": {"C11": 125, "C12": 36.6, "C13": 47.3, "C22": 169, "C23": 24.2, "C33": 153, "C44": 49.7, "C55": 60.6, "C66": 57.9, "C15": 12.0, "C25": -12.6, "C35": 18.5, "C46": -6.3}, "density_g_per_cm3": 3.5, "hydrostatic_bulk_modulus_GPa": 72.6, "bulk_modulus_bounds_GPa": [72.6, 73.6], "shear_modulus_bounds_GPa": [53.0, 56.2], "universal_anisotropy_index": 0.31, "bulk_over_shear_modulus": 1.34, "young_moduli_along_x_y_z_GPa": [104, 152, 130], "linear_compressibilities_along_x_y_z_per_TPa": [5.28, 4.02, 4.47], "longitudinal_sound_speed_km_per_s": 6.46, "transverse_sound_speed_km_per_s": 3.95, "mean_sound_speed_km_per_s": 4.36, "debye_temperature_K": 495, "minimum_lattice_thermal_conductivity_W_per_m_K": 1.2}, "ground_state": {"method": "r²SCAN", "program": "dft", "energy_above_hull_meV_per_atom": 22, "magnetic_order": "none"}, "notes_on_the_results": {"notes": ["The remaining notes are on the crystal's structure and ground state.", "At its size, the gap in r²SCAN is typically 20 to 40% too narrow, by our tests, and can be under half the real one."]}, "run_times": {"this_property": ["r²SCAN relaxation in a fixed cell for the elastic constants, 9 runs (14 atoms, 245 k-points): from 22 s (3 steps) to 88 s (6 steps) on 16 vCPUs, summing to 7.6 min.", "r²SCAN single point for the elastic constants (14 atoms, 245 k-points): 12 s on 16 vCPUs (AMD EPYC).", "Together these used 2.1 vCPU-hours."]}}